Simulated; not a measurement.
{"film": "Mo", "face": "Mo(110)", "precursor": "MoHCp(CO)3", "co_reactants": ["CH3OH"], "abbreviations": {"CpH": "cyclopentadiene, C5H6", "Cp": "cyclopentadienyl, C5H5"}, "about": "A calculated cycle of thermal atomic layer deposition (ALD), in growth on one face of the film itself, so it says nothing of nucleation on another material. Its values are calculated, and use a measurement only where they say so. The precursor and the process may never have been tried, and volatility wasn't calculated. * marks an adsorbed species, (g) a gas and (s) a solid. Formulas show which atoms are joined, and no multiple bonds.", "caveat": "In rev-vdW-DF2's tests of this slab with Cl, CO and an adatom, a finer k-mesh than the energies' moved an energy of adsorption by up to 0.03 eV (1.5%), a wider cell (where the site was the same) by 0.02 eV (0.8%), and more held layers by 0.02 eV (0.9%), where the percentages are of those energies' mean size. ", "series": ["Thermal ALD on Mo(110) with CH3OH, in which the metal's precursor changes", "Thermal ALD on Mo(110) from MoHCp(CO)3, in which the co-reactant changes", "Thermal ALD from MoHCp(CO)3 and CH3OH, in which the film or its face changes"], "conditions": "MoHCp(CO)3 at 10 Pa for 2 s, then CH3OH at 100 Pa for 10 s, each followed by 5 s in vacuum.", "method": {"slab": "The slab was cut from the crystal at rev-vdW-DF2's lattice (a = 3.149 Å), and is 6.7 Å thick, with its lowest 50% of atoms held.", "dft": "Plane-wave PAW DFT in our DFT code. Each adsorbed fragment and each step was calculated alone on a slab about 11 to 14 Å wide. Learned potentials proposed poses and paths, and rev-vdW-DF2 gave the structures and the adsorbates' harmonic vibrations. r²SCAN+rVV10, optB88-vdW and RPBE are single points on those. optB88-vdW is close kin to rev-vdW-DF2, so their agreement shows little. RPBE has no dispersion, and can leave a molecule unbound on those structures, which acts as a false barrier to its landing, so its kinetics means little for bulky precursors.", "network": "The steps were listed by rule: the loss of each ligand, the scissions of small fragments, chosen transfers of H and of ligands, and the ways to volatile products. A step outside that list may be faster. A metal complex or silane that any of our cycles doses is taken only in the pose in which it lands, even where a step makes it on the face. Some have a form that is lower by 0.2 to about 2 eV, so such a step can be far too slow. A larger ligand breaks down only by the one or two routes that a rough search with the learned potential PET-MAD found easiest, and takes H in one order. That choice matters: for one Ru precursor, adding other cycles' carbon fragments cut the growth 7 to 600 times, and the precursor's own deposition thousands of times.", "rates": "Harmonic transition-state theory, on the adsorbates' own modes less a saddle's lowest, with those under 50 cm⁻¹ raised to that, and ideal gases with their full entropy. There's no tunnelling, and equivalent paths count once. Diffusion and a molecule's landing in its adsorbed state are assumed to have no barrier. An atom joins or leaves a solid, with no barrier, as a bare adatom. On a flat face a lone one usually lies well above the solid, so the last ligand may leave more easily at a real step or island. A metal atom can also do so with one of the face's O, as at a kink, and in a further run with one halogen. Either can give etching, which may or may not be real. Where DFT's layers of a compound film's own elements, or of Al or Zn, gather into islands, atoms also pass straight between those and the solids, which can speed etching as well as growth, though a step's values are a lone adatom's. Other atoms first have to leave theirs.", "simulation": "Our own mean-field rate equations, with 15 sites a nm² and nothing fitted to measurements, ran from the clean face for up to 100 cycles. Residues can go on building up for thousands, so even a growth that isn't marked as still changing may later fall, or stop. By-products never return, one with a metal, Si or B but no C or H leaves no faster than its vapour pressure in that functional allows (where it isn't also a reactant, and the calculated solids and 100 Pa of O2 can make it up; RPBE's is often many powers of ten above the others', and can give false etching), and the face keeps its structure. In a cycle, residues stay on top and block the face, and a solid that their chemical potentials favour is only noted. The precursor was also run by itself, on the steps that all its cycles on this face share, and once more with its metal's carbides, nitrides, oxides and phosphides free to grow and one atomic layer of the film within reach. Any carbon of its own can also become graphite, with no barrier, in a third such run, and in no other. In those three its own O, and its N except on a nitride, are crowded as its other fragments are. No other solid has a surface of its own, so the model can miss the growth of an oxide that ends a real window. The cycles ended sooner only where they repeated exactly, or were very slow to integrate. Any others are marked as still changing if their deposit varied by over 5% plus 0.005 atoms a nm² in the last 30, unless they swing. A swing's mean can depend on the time steps. Bare foreign adatoms that are under 1e-20 a site name no solid, unless the face also holds islands of them, or bare carbon chains.", "crowding": "A fragment's binding weakens as in DFT's layers of it, or of one with the same two or more atoms other than H, and steeply beyond the densest, which a small cell can make too sharp for a large ligand. Any other, and NH3, is raised by the layer's spreading pressure times its van der Waals footprint, and if it's volatile by at most its binding. Any attraction in DFT's layers is left out, unless single atoms gather into islands. A gas with a calculated vapour pressure counts as volatile above 1e-4 Pa, a sharp switch that can itself start or stop the growth. Only this cycle's own layers lend their curves, so another cycle on this face may crowd the same fragment differently. A molecule that may lie on top of the layer takes almost no room, so one that evaporates slowly can pile up past a layer. A metal complex's saddle is raised as its reactants are, and any other by the mean of its two sides. There are no hydrogen bonds between unlike species, so NH3 and H2O are hindered too much. In 5678 of our rev-vdW-DF2 calculations of a fragment or a saddle in a layer of another, made after this rule was chosen, the mean rise was 0.52 eV, and 0.80 eV by this rule, whose mean error was 0.50 eV (77% of the rises' mean size). 40% of those layers were of O, CO, Cl or F, and 75% on pure metals. A full layer can jam, since a step's products need their whole size in it, which can give a false lack of growth. Growth can be very sensitive to those sizes: making one residue 7% smaller cut one cycle's a hundredfold, and giving fragments that differ only in H their own sizes, in place of one, moved some onsets by over 200 K, in several functionals alike. The model also assumes that H crowds only H, that bare metal atoms crowd only each other, that a co-reactant's own O, N, halogen, Si, B, Al or Zn species crowd only each other (but for O beside a halide or oxide precursor), and that all the rest crowd each other. In DFT's layers those groups do crowd each other. The assumption stands in for a real layer's defects and for reactions on top of it, so the groups' amounts can add up to more than a real face holds. One further run has a single group. Where a layer was calculated in two cells, and its lone fragment binds more strongly in the wider one than in the narrower, that gain is left out, as is any smaller repulsion."}, "checks_against_measurements": ["This model missed our pass mark against published processes (70% of each outcome right, and temperatures within 50 K, better than guessing their median and 75% in order). So did an earlier version, whose cases guided its changes. It ran at its own doses, on flat faces, and is fitted to no case, but wasn't built blind to any. Growth counted, self-limited or not, at any temperature that the paper tried, unless one foreign solid stayed favoured. The figures are rev-vdW-DF2's. Its new cases are too few for a pass. Of 6 processes that grew the metal, it grew it in 3, but all of those are just old cases with one more dose. In 6 that grew an oxide or a nitride, it grew no metal, but nothing else either. For 7 precursors, its temperatures of decomposition were a mean 219 K from the published ones (42% of the absolute temperature; +162 K with its sign), or 120 K (23%; +40 K) if their carbon can become graphite, against 85 K for guessing their median. Many of the published ones are only upper bounds, and one is disputed. On the old cases, which are no test of the changes, it grew the metal in 19 of the 24 that did (RPBE in 4, and rev-vdW-DF2 in 2 if every adsorbate crowds every other), and wrongly in 3 of the 11 that didn't. It was off by 78 K (16%; +58 K) in 18 lowest reported temperatures of growth, against 47 K for guessing, and by 267 K (50%; +255 K) in 8 of decomposition, or 126 K (24%; +37 K) with graphite, against 86 K. Temperatures outside 50 to 650 °C count as those ends, and without graphite 9 of the 15 precursors didn't decompose below 650 °C. Most of the processes that grew the metal burn the ligands of Ru, Rh or Ir, and none confirms the model's growth from a chloride, or of a silicide or an aluminide.", "Against the tabulated enthalpies of 26 whole reactions of 12 precursors (halides, carbonyls and RuO₄), for each molecule of precursor, the mean absolute error was 1.57 eV (47% of the mean size) in rev-vdW-DF2, 1.59 (47%) in r²SCAN+rVV10, 1.94 (57%) in optB88-vdW and 1.76 (52%) in RPBE. Every one was too far uphill in every method, so the methods' spread doesn't show this error. VASP repeated three of them in all but RPBE, and was a further 0.05 to 0.36 eV uphill (2% to 13% of the error). In rev-vdW-DF2, 93 differences between them of over 0.3 eV (5.1 on average) were 15% off, and 95% had the right sign. So rev-vdW-DF2 missed our pass mark (0.5 eV and 15%). For 3 that burn two precursors' ligands, the mean absolute error was 5.53 eV (8.9% of the mean size) in rev-vdW-DF2, 4.46 (7.1%) in r²SCAN+rVV10, 5.67 (9.1%) in optB88-vdW and 4.88 (7.8%) in RPBE. So rev-vdW-DF2 missed our pass mark (the same).", "Against 15 barriers of small molecules on Ru, Rh, Ir and NiAl, derived from measurements (three are those of functionals that match molecular beams, one of them RPBE), the mean absolute error was 0.41 eV (46% of the mean size) in rev-vdW-DF2, 0.50 (55%) in r²SCAN+rVV10, 0.35 (39%) in optB88-vdW and 0.16 (18%) in RPBE. On average rev-vdW-DF2 put the 7 from the gas 0.56 eV (77%) too low, the 5 splittings on the surface 0.29 eV (31%) too low and the 3 recombinations 0.28 eV (22%) too high. In rev-vdW-DF2, 29 differences between them of over 0.2 eV (0.87 on average) were 58% off, and 86% had the right sign. So rev-vdW-DF2 missed our pass mark (0.2 eV and 25%, with differences under 50% off and 85% right in sign). RPBE met it. Trends between faces are barely tested. No measured case had a halogen, a precursor or a large ligand, or was on Mo or a silicide.", "Against 9 binding energies of H, O and small molecules on Ru, Rh and Ir, derived from measurements, the mean absolute error was 0.33 eV (29% of the mean size) in rev-vdW-DF2, 0.49 (43%) in r²SCAN+rVV10, 0.33 (29%) in optB88-vdW and 0.29 (25%) in RPBE. In rev-vdW-DF2, all of them were too strong. RPBE's error is mostly that of NH₃ and two alkanes, which it binds too weakly or not at all. In rev-vdW-DF2, 7 differences between them of over 0.2 eV (0.61 on average) were 25% off, and 100% had the right sign. So rev-vdW-DF2 missed our pass mark (0.2 eV and 25%, with differences under 50% off and 85% right in sign). Trends between faces are barely tested. No measured case had a halogen, a precursor or a large ligand, or was on Mo or a compound."], "this_network": {"fragments": 77, "steps": {"with a saddle": 112, "with no saddle on their lowest proposed path": 1, "with an estimated top": 6, "dropped, since a fragment of theirs falls apart by itself": 1}, "layers": 12}, "how_steps_are_given": "Each functional's list is the reaction energy and the barrier (electronic, in eV), and log10 of the rate constant per second at 200, 300 and 400 °C. All are for the bare face, and count from reactants that lie apart, so crowding changes them. A rate is the constant times each reactant's coverage, and a landing's is for one site at its dose's pressure. The bonds and the prefactor are rev-vdW-DF2's, and the prefactor goes with the electronic barrier at 300 °C. The lists of fastest steps rank only scissions, chosen transfers and desorption, and not additions or most other reverse steps, which may be faster.", "cycle": {"simulation": "rev-vdW-DF2's at 400 °C", "outcome": "no growth of Mo, with solid C favoured", "route": "A closed route for one unit of film, which doesn't run at any useful rate. It's pieced together from the commonest steps in any of that simulation's cycles, with a preference for taking up a co-reactant and for ordinary by-products.", "net": {"reaction": "MoHCp(CO)3(g) + 3/4 CH3OH(g) → Mo(s) + CpH(g) + 3/8 CH2CHCCH(g) + 3/2 CO2(g) + 3/4 HCHO(g)", "electronic energy, and free energy at 200, 300 and 400 °C with each gas at 1 bar, in eV": {"rev-vdW-DF2": [1.06, -0.18, -0.42, -0.66], "r²SCAN+rVV10": [1.2, -0.03, -0.28, -0.52], "optB88-vdW": [1.11, -0.12, -0.37, -0.61], "RPBE": [0.82, -0.41, -0.66, -0.9]}, "agreement": "The functionals agree on the sign at 300 °C, where they differ by up to 0.38 eV, or 88% of its mean size.", "by_other_methods": {"about": "Enthalpy at 298 K, partly from measurement. The gases and the solid's free atoms are in each method, in Gaussians, with rev-vdW-DF2's vibrations. The atoms condense by their elements' measured enthalpies of sublimation (CRC Handbook, 2000), and a compound forms from its elements in rev-vdW-DF2. It has no spin–orbit coupling, whose lowering of a heavy atom would put deposition further downhill. No rate or simulation uses it. Against the tabulated enthalpies of 12 reductions of gaseous halides and oxides by H₂, the mean absolute error was 0.46 eV (20% of the mean size) in ωB97M-V, 0.55 (23%) in ωB97M(2) and 0.35 (15%) in CCSD(T). So ωB97M-V missed our pass mark (0.5 eV and 15%). On the 26 reactions by which the slabs' methods were checked, the mean absolute error was 0.72 eV (21% of the mean size) in ωB97M-V, 0.85 (25%) in ωB97M(2) and 0.32 (9.4%) in CCSD(T). On the 3 that burn ligands, the mean absolute error was 1.68 eV (2.7% of the mean size) in ωB97M-V, 1.68 (2.7%) in ωB97M(2) and 0.32 (2.1%) in CCSD(T) (on the 1 that gave a value). No scored case had Rh or Ir.", "enthalpy_at_25_°C_eV": {"CCSD(T)": 0.62, "ωB97M-V": 0.21, "ωB97M(2)": 0.94}}}, "doses": [{"dose": "MoHCp(CO)3", "sum": "MoHCp(CO)3(g) + 3/4 CCHCHCC* → Mo(s) + CpH(g) + 3/8 CH2CHCCH(g) + 3/2 CO2(g) + 15/8 C2*", "steps": [{"step": "MoHCp(CO)3(g) → MoHCp(CO)3*", "rev-vdW-DF2": [-5.47, 0.0, 3.7, 3.7, 3.6], "r²SCAN+rVV10": [-5.98, 0.0, 3.7, 3.7, 3.6], "optB88-vdW": [-5.23, 0.0, 3.7, 3.7, 3.6], "RPBE": [-2.89, 0.0, 3.7, 3.7, 3.6]}, {"step": "MoHCp(CO)3* → MoCp(CO)3* + H*, with no saddle by assumption", "note": "Many starts of MoHCp(CO)3* fell apart as they relaxed on the learned potential PET-MAD, so the simulation lets it split and rejoin with no saddle, beside any path that has one. DFT didn't test that.", "reaction_energy_eV": {"rev-vdW-DF2": -1.09, "r²SCAN+rVV10": -1.2, "optB88-vdW": -1.07, "RPBE": -1.14}}, {"step": "MoCp(CO)3* → MoCp(CO)2* + CO*", "rev-vdW-DF2": [0.14, 0.48, 8.3, 9.2, 9.8], "r²SCAN+rVV10": [0.05, 0.49, 8.3, 9.2, 9.8], "optB88-vdW": [0.1, 0.46, 8.5, 9.4, 10.0], "RPBE": [0.01, 0.44, 8.8, 9.6, 10.2], "bonds_at_the_saddle": "Mo–C 2.69 Å", "log10_prefactor": 13.4}, {"step": "CCHCHCC* → CHCC* + CHC*", "times": "3/4", "rev-vdW-DF2": [-0.28, 1.07, 2.7, 4.6, 5.9], "r²SCAN+rVV10": [-0.41, 1.03, 3.1, 4.9, 6.1], "optB88-vdW": [-0.2, 1.16, 1.7, 3.7, 5.1], "RPBE": [-0.21, 1.17, 1.6, 3.6, 5.1], "bonds_at_the_saddle": "C–C 1.90 Å", "log10_prefactor": 13.9}, {"step": "CHCC* → C2* + CH*", "times": "3/4", "rev-vdW-DF2": [-0.85, 0.48, 8.3, 9.1, 9.8], "r²SCAN+rVV10": [-0.97, 0.49, 8.2, 9.1, 9.7], "optB88-vdW": [-0.89, 0.47, 8.4, 9.2, 9.8], "RPBE": [-0.89, 0.48, 8.3, 9.2, 9.8], "bonds_at_the_saddle": "C–C 1.95 Å", "log10_prefactor": 13.4}, {"step": "CH* → C* + H*", "times": "3/4", "rev-vdW-DF2": [-0.01, 1.11, 2.3, 4.2, 5.5], "r²SCAN+rVV10": [-0.03, 1.18, 1.5, 3.5, 4.9], "optB88-vdW": [0.04, 1.17, 1.6, 3.6, 5.0], "RPBE": [0.16, 1.24, 0.9, 3.0, 4.5], "bonds_at_the_saddle": "C–H 1.53 Å", "log10_prefactor": 13.9}, {"step": "MoCp(CO)2* + H* → MoHCp(CO)2*", "rev-vdW-DF2": [0.35, 0.41, 8.5, 9.3, 9.9], "r²SCAN+rVV10": [0.42, 0.51, 7.5, 8.4, 9.1], "optB88-vdW": [0.37, 0.43, 8.3, 9.2, 9.7], "RPBE": [0.36, 0.36, 8.5, 9.3, 9.9], "bonds_at_the_saddle": "Mo–H 2.29 Å", "log10_prefactor": 12.9}, {"step": "MoHCp(CO)2* → MoHCp(CO)* + CO*", "rev-vdW-DF2": [0.32, 0.45, 8.3, 9.2, 9.7], "r²SCAN+rVV10": [0.26, 0.45, 8.3, 9.2, 9.8], "optB88-vdW": [0.24, 0.41, 8.7, 9.5, 10.0], "RPBE": [0.06, 0.41, 8.8, 9.5, 10.1], "bonds_at_the_saddle": "Mo–C 2.60 Å", "log10_prefactor": 13.1}, {"step": "MoHCp(CO)* → MoH(Cp)* + CO*", "note": "Its top isn't a converged saddle, but is held where a learned potential's was. In DFT further bonds parted beyond its top.", "rev-vdW-DF2": [0.61, 0.95, 3.4, 5.2, 6.4], "r²SCAN+rVV10": [0.66, 0.96, 3.2, 5.0, 6.3], "optB88-vdW": [0.7, 0.91, 3.9, 5.6, 6.7], "RPBE": [1.02, 1.02, 3.6, 5.4, 6.6], "log10_prefactor": 13.5}, {"step": "MoH(Cp)* → Mo(Cp)* + H*", "rev-vdW-DF2": [0.06, 0.33, 9.8, 10.4, 10.8], "r²SCAN+rVV10": [0.04, 0.34, 9.7, 10.3, 10.7], "optB88-vdW": [0.07, 0.36, 9.4, 10.1, 10.5], "RPBE": [0.06, 0.35, 9.6, 10.2, 10.6], "bonds_at_the_saddle": "Mo–H 2.90 Å", "log10_prefactor": 13.3}, {"step": "Mo(Cp)* → Mo* + (Cp)*", "rev-vdW-DF2": [-0.03, 0.15, 11.0, 11.3, 11.5], "r²SCAN+rVV10": [-0.05, 0.18, 10.7, 11.1, 11.3], "optB88-vdW": [-0.07, 0.11, 11.4, 11.7, 11.9], "RPBE": [-0.12, 0.11, 11.4, 11.6, 11.8], "bonds_at_the_saddle": "Mo–C 3.27 Å", "log10_prefactor": 12.6}, {"step": "(Cp)* + H* → CpH*", "rev-vdW-DF2": [0.68, 0.93, 3.5, 5.2, 6.4], "r²SCAN+rVV10": [0.73, 0.98, 2.9, 4.7, 6.0], "optB88-vdW": [0.66, 0.98, 3.0, 4.7, 6.0], "RPBE": [0.63, 0.95, 3.3, 5.0, 6.2], "bonds_at_the_saddle": "C–H 1.48 Å", "log10_prefactor": 13.3}, {"step": "CpH* → CpH(g)", "rev-vdW-DF2": [2.52, 2.52, -8.9, -4.2, -0.9], "r²SCAN+rVV10": [2.81, 2.81, -12.0, -6.7, -3.1], "optB88-vdW": [2.36, 2.36, -7.2, -2.8, 0.3], "RPBE": [1.12, 1.12, 6.1, 8.1, 9.6], "log10_prefactor": 18.0}, {"step": "CHC* + H* → C2H2*", "times": "3/8", "rev-vdW-DF2": [0.03, 1.1, 2.0, 4.1, 5.5], "r²SCAN+rVV10": [0.08, 1.2, 1.0, 3.2, 4.8], "optB88-vdW": [0.01, 1.11, 1.9, 4.0, 5.4], "RPBE": [-0.01, 1.1, 2.0, 4.1, 5.5], "bonds_at_the_saddle": "C–H 1.69 Å", "log10_prefactor": 13.8}, {"step": "C2H2* + CHC* → CHCHCCH*", "times": "3/8", "rev-vdW-DF2": [0.95, 1.36, -1.6, 1.0, 2.7], "r²SCAN+rVV10": [1.09, 1.49, -2.9, -0.2, 1.8], "optB88-vdW": [0.95, 1.41, -2.1, 0.6, 2.4], "RPBE": [0.97, 1.42, -2.3, 0.4, 2.3], "bonds_at_the_saddle": "C–C 1.85 Å", "log10_prefactor": 12.9}, {"step": "CHCHCCH* + H* → CH2CHCCH*", "times": "3/8", "rev-vdW-DF2": [0.33, 0.84, 4.4, 6.0, 7.1], "r²SCAN+rVV10": [0.38, 0.91, 3.6, 5.3, 6.5], "optB88-vdW": [0.33, 0.87, 4.1, 5.7, 6.8], "RPBE": [0.28, 0.83, 4.5, 6.0, 7.1], "bonds_at_the_saddle": "C–H 1.61 Å", "log10_prefactor": 13.3}, {"step": "CH2CHCCH* → CH2CHCCH(g)", "times": "3/8", "rev-vdW-DF2": [4.9, 4.9, -33.1, -23.9, -17.5], "r²SCAN+rVV10": [5.35, 5.35, -37.8, -27.9, -20.9], "optB88-vdW": [4.64, 4.64, -30.2, -21.5, -15.5], "RPBE": [3.61, 3.61, -19.2, -12.5, -7.8], "log10_prefactor": 19.2}, {"step": "CO* → C* + O*", "times": "3/2", "rev-vdW-DF2": [-1.73, 0.83, 3.9, 5.4, 6.4], "r²SCAN+rVV10": [-1.88, 0.9, 3.1, 4.7, 5.8], "optB88-vdW": [-1.71, 0.82, 4.0, 5.4, 6.4], "RPBE": [-1.4, 1.03, 1.8, 3.6, 4.9], "bonds_at_the_saddle": "C–O 1.88 Å", "log10_prefactor": 12.7}, {"step": "CO* + O* → CO2*", "times": "3/2", "rev-vdW-DF2": [1.47, 1.74, -5.9, -2.7, -0.4], "r²SCAN+rVV10": [1.56, 1.86, -7.2, -3.8, -1.3], "optB88-vdW": [1.51, 1.76, -6.1, -2.8, -0.5], "RPBE": [1.58, 1.77, -6.2, -2.9, -0.6], "bonds_at_the_saddle": "C–O 1.66 Å", "log10_prefactor": 12.6}, {"step": "CO2* → CO2(g)", "times": "3/2", "rev-vdW-DF2": [1.55, 1.55, 0.1, 3.0, 5.0], "r²SCAN+rVV10": [1.77, 1.77, -2.2, 1.0, 3.3], "optB88-vdW": [1.54, 1.54, 0.2, 3.1, 5.1], "RPBE": [0.58, 0.58, 10.5, 11.6, 12.3], "log10_prefactor": 16.7}, {"step": "2 C* → C2*", "times": "9/8", "rev-vdW-DF2": [-0.13, 1.65, -4.3, -1.3, 0.9], "r²SCAN+rVV10": [-0.1, 1.72, -5.0, -1.9, 0.4], "optB88-vdW": [-0.21, 1.57, -3.5, -0.6, 1.4], "RPBE": [-0.35, 1.39, -1.5, 1.1, 2.8], "bonds_at_the_saddle": "C–C 2.06 Å", "log10_prefactor": 13.2}, {"step": "Mo* → Mo(s)", "reaction_energy_eV": {"rev-vdW-DF2": -1.12, "r²SCAN+rVV10": -1.18, "optB88-vdW": -1.03, "RPBE": -0.99}}]}, {"dose": "CH3OH", "sum": "3/4 CH3OH(g) + 15/8 C2* → 3/4 CCHCHCC* + 3/4 HCHO(g)", "steps": [{"step": "CH3OH(g) → CH3OH*", "times": "3/4", "rev-vdW-DF2": [-0.84, 0.0, 5.2, 5.1, 5.1], "r²SCAN+rVV10": [-0.96, 0.0, 5.2, 5.1, 5.1], "optB88-vdW": [-0.87, 0.0, 5.2, 5.1, 5.1], "RPBE": [-0.27, 0.0, 4.4, 4.1, 4.0]}, {"step": "CH3OH* → CH3O* + H*", "times": "3/4", "rev-vdW-DF2": [-1.57, 0.25, 11.6, 11.7, 11.9], "r²SCAN+rVV10": [-1.69, 0.25, 11.5, 11.7, 11.8], "optB88-vdW": [-1.58, 0.28, 11.2, 11.4, 11.6], "RPBE": [-1.29, 0.41, 9.8, 10.3, 10.6], "bonds_at_the_saddle": "O–H 1.18 Å", "log10_prefactor": 13.9}, {"step": "CH3O* → HCHO* + H*", "times": "3/4", "rev-vdW-DF2": [-0.23, 0.88, 5.1, 6.4, 7.4], "r²SCAN+rVV10": [-0.32, 0.88, 5.0, 6.3, 7.3], "optB88-vdW": [-0.11, 0.96, 4.1, 5.7, 6.7], "RPBE": [-0.08, 0.97, 4.0, 5.6, 6.6], "bonds_at_the_saddle": "C–H 1.55 Å", "log10_prefactor": 14.1}, {"step": "HCHO* → HCHO(g)", "times": "3/4", "rev-vdW-DF2": [2.39, 2.39, -7.8, -3.4, -0.4], "r²SCAN+rVV10": [2.68, 2.68, -10.8, -5.9, -2.5], "optB88-vdW": [2.33, 2.33, -7.1, -2.9, 0.0], "RPBE": [1.57, 1.57, 1.0, 3.8, 5.8], "log10_prefactor": 17.6}, {"step": "C2* + H* → CHC*", "times": "3/4", "rev-vdW-DF2": [0.15, 1.15, 1.3, 3.4, 4.9], "r²SCAN+rVV10": [0.21, 1.24, 0.4, 2.6, 4.2], "optB88-vdW": [0.14, 1.19, 0.9, 3.0, 4.6], "RPBE": [0.1, 1.15, 1.3, 3.4, 4.9], "bonds_at_the_saddle": "C–H 1.39 Å", "log10_prefactor": 13.5}, {"step": "C2* → 2 C*", "times": "3/8", "rev-vdW-DF2": [0.13, 1.78, -5.2, -2.0, 0.3], "r²SCAN+rVV10": [0.1, 1.82, -5.6, -2.3, 0.1], "optB88-vdW": [0.21, 1.78, -5.1, -1.9, 0.4], "RPBE": [0.35, 1.74, -4.7, -1.5, 0.7], "bonds_at_the_saddle": "C–C 2.06 Å", "log10_prefactor": 13.7}, {"step": "C* + H* → CH*", "times": "3/4", "rev-vdW-DF2": [0.01, 1.12, 1.5, 3.6, 5.0], "r²SCAN+rVV10": [0.03, 1.21, 0.5, 2.7, 4.3], "optB88-vdW": [-0.04, 1.13, 1.4, 3.5, 4.9], "RPBE": [-0.16, 1.08, 1.9, 3.9, 5.3], "bonds_at_the_saddle": "C–H 1.53 Å", "log10_prefactor": 13.4}, {"step": "C2* + CH* → CHCC*", "times": "3/4", "rev-vdW-DF2": [0.85, 1.33, -1.2, 1.3, 3.1], "r²SCAN+rVV10": [0.97, 1.46, -2.5, 0.2, 2.1], "optB88-vdW": [0.89, 1.36, -1.5, 1.0, 2.8], "RPBE": [0.89, 1.37, -1.6, 1.0, 2.8], "bonds_at_the_saddle": "C–C 1.95 Å", "log10_prefactor": 13.0}, {"step": "CHCC* + CHC* → CCHCHCC*", "times": "3/4", "rev-vdW-DF2": [0.28, 1.34, -1.6, 0.9, 2.7], "r²SCAN+rVV10": [0.41, 1.44, -2.6, 0.1, 2.0], "optB88-vdW": [0.2, 1.36, -1.7, 0.8, 2.6], "RPBE": [0.21, 1.38, -2.0, 0.6, 2.4], "bonds_at_the_saddle": "C–C 1.90 Å", "log10_prefactor": 12.8}]}]}, "competing_reactions": {"fastest_steps_of_each_reactant_and_ligand": {"MoHCp(CO)3*": [{"step": "MoHCp(CO)3* → MoCp(CO)3* + H*", "rev-vdW-DF2": [-1.09, 0.01, 13.0, 13.1, 13.1], "r²SCAN+rVV10": [-1.2, 0.01, 13.0, 13.1, 13.1], "optB88-vdW": [-1.07, 0.01, 13.0, 13.1, 13.1], "RPBE": [-1.14, 0.01, 13.0, 13.1, 13.1], "bonds_at_the_saddle": "Mo–H 2.08 Å", "log10_prefactor": 13.1}, {"step": "MoHCp(CO)3* → MoHCp(CO)2* + CO*", "rev-vdW-DF2": [-0.61, 0.03, 12.3, 12.3, 12.4], "r²SCAN+rVV10": [-0.73, 0.01, 12.5, 12.5, 12.5], "optB88-vdW": [-0.61, 0.02, 12.4, 12.5, 12.5], "RPBE": [-0.77, 0.01, 12.5, 12.5, 12.5], "bonds_at_the_saddle": "Mo–C 2.45 Å", "log10_prefactor": 12.6}, {"step": "MoHCp(CO)3* → MoH(cyclo[CCHCHCHCH])(CO)3* + H*", "rev-vdW-DF2": [-0.04, 1.72, -2.4, 0.5, 2.5], "r²SCAN+rVV10": [-0.1, 1.82, -3.5, -0.4, 1.8], "optB88-vdW": [0.06, 1.82, -3.4, -0.3, 1.8], "RPBE": [0.2, 2.03, -5.7, -2.2, 0.2], "bonds_at_the_saddle": "C–H 1.54 Å", "log10_prefactor": 15.6}, {"step": "MoHCp(CO)3* → MoHCp(CO)3(g)", "rev-vdW-DF2": [5.47, 5.47, -38.0, -27.7, -20.6], "r²SCAN+rVV10": [5.98, 5.98, -43.4, -32.2, -24.4], "optB88-vdW": [5.23, 5.23, -35.4, -25.6, -18.8], "RPBE": [2.89, 2.89, -10.5, -5.0, -1.2], "log10_prefactor": 20.4}], "CH3OH*": [{"step": "CH3OH* → CH3O* + H*", "values": "as above"}, {"step": "CH3OH* → CH3OH(g)", "rev-vdW-DF2": [0.84, 0.84, 7.7, 9.1, 10.0], "r²SCAN+rVV10": [0.96, 0.96, 6.4, 8.0, 9.1], "optB88-vdW": [0.87, 0.87, 7.4, 8.8, 9.8], "RPBE": [0.27, 0.27, 13.0, 13.1, 13.1], "log10_prefactor": 16.5}, {"step": "CH3OH* → CH2OH* + H*", "rev-vdW-DF2": [-0.56, 0.69, 6.2, 7.2, 7.9], "r²SCAN+rVV10": [-0.66, 0.72, 6.0, 7.0, 7.7], "optB88-vdW": [-0.47, 0.78, 5.3, 6.4, 7.3], "RPBE": [-0.26, 0.91, 3.9, 5.3, 6.3], "bonds_at_the_saddle": "C–H 1.48 Å", "log10_prefactor": 13.3}], "(Cp)*": [{"step": "(Cp)* → CHCHCHCHCH*", "rev-vdW-DF2": [-0.53, 0.63, 6.7, 7.8, 8.6], "r²SCAN+rVV10": [-0.61, 0.65, 6.6, 7.7, 8.5], "optB88-vdW": [-0.52, 0.66, 6.4, 7.6, 8.4], "RPBE": [-0.46, 0.69, 6.2, 7.4, 8.2], "bonds_at_the_saddle": "C–C 2.00 Å", "log10_prefactor": 13.4}, {"step": "(Cp)* → cyclo[CCHCHCHCH]* + H*", "rev-vdW-DF2": [-0.31, 0.75, 6.2, 7.3, 8.2], "r²SCAN+rVV10": [-0.41, 0.75, 6.2, 7.4, 8.2], "optB88-vdW": [-0.29, 0.8, 5.7, 6.9, 7.8], "RPBE": [-0.27, 0.78, 5.9, 7.1, 8.0], "bonds_at_the_saddle": "C–H 1.51 Å", "log10_prefactor": 14.0}], "CO*": [{"step": "CO* → C* + O*", "values": "as above"}, {"step": "CO* → CO(g)", "rev-vdW-DF2": [1.97, 1.97, -4.7, -1.1, 1.4], "r²SCAN+rVV10": [2.17, 2.17, -6.7, -2.8, -0.1], "optB88-vdW": [1.91, 1.91, -4.0, -0.5, 1.8], "RPBE": [1.45, 1.45, 0.9, 3.5, 5.3], "log10_prefactor": 16.2}]}, "the_precursor_alone": {"about": "One dose and purge of the precursor on the clean face at 400 °C, in rev-vdW-DF2's simulation.", "gases_given_off_less_taken_up_per_nm2": {"CO(g)": 8.3, "H2(g)": 7.2, "MoHCp(CO)3(g)": -3.1, "CpH(g)": 0.72, "C2H2(g)": 0.03}, "left_on_each_nm2": {"C2*": 6.2, "O*": 1.1, "C*": 0.82}, "one_of_its_routes": "MoHCp(CO)3(g) → Mo(s) + CpH(g) + 3 CO(g)", "steps": [{"step": "MoHCp(CO)3(g) → MoHCp(CO)3*", "values": "as above"}, {"step": "MoHCp(CO)3* → MoCp(CO)3* + H*, with no saddle by assumption", "values": "as above"}, {"step": "MoCp(CO)3* → MoCp(CO)2* + CO*", "values": "as above"}, {"step": "MoCp(CO)2* + H* → MoHCp(CO)2*", "values": "as above"}, {"step": "MoHCp(CO)2* → MoHCp(CO)* + CO*", "values": "as above"}, {"step": "MoHCp(CO)* → MoH(Cp)* + CO*", "values": "as above"}, {"step": "MoH(Cp)* → Mo(Cp)* + H*", "values": "as above"}, {"step": "Mo(Cp)* → Mo* + (Cp)*", "values": "as above"}, {"step": "(Cp)* + H* → CpH*", "values": "as above"}, {"step": "CpH* → CpH(g)", "values": "as above"}, {"step": "CO* → CO(g)", "times": "3", "values": "as above"}, {"step": "Mo* → Mo(s)", "values": "as above"}]}, "by_thermodynamics": {"about": "Each reactant's most favourable overall reaction by itself or with the film, whatever its rate, among the calculated solids and this network's gases, by rev-vdW-DF2's free energy at 300 °C.", "MoHCp(CO)3": {"reaction": "33/2 Mo(s) + MoHCp(CO)3(g) → 8 Mo2C(s) + 3/2 MoO2(s) + 3 H2(g)", "electronic energy, and free energy at 200, 300 and 400 °C with each gas at 1 bar, in eV": {"rev-vdW-DF2": [-9.75, -10.88, -10.96, -11.05], "r²SCAN+rVV10": [-9.44, -10.58, -10.65, -10.75], "optB88-vdW": [-9.63, -10.77, -10.84, -10.93], "RPBE": [-5.79, -6.93, -7.0, -7.09]}, "agreement": "The functionals agree on the sign at 300 °C, where they differ by up to 3.96 eV, or 40% of its mean size."}, "CH3OH": {"reaction": "5/2 Mo(s) + CH3OH(g) → Mo2C(s) + 1/2 MoO2(s) + 2 H2(g)", "electronic energy, and free energy at 200, 300 and 400 °C with each gas at 1 bar, in eV": {"rev-vdW-DF2": [-1.41, -2.13, -2.19, -2.26], "r²SCAN+rVV10": [-1.32, -2.03, -2.09, -2.16], "optB88-vdW": [-1.53, -2.25, -2.31, -2.38], "RPBE": [-0.63, -1.35, -1.41, -1.48]}, "agreement": "The functionals agree on the sign at 300 °C, where they differ by up to 0.90 eV, or 45% of its mean size."}}, "decomposition_in_the_gas": {"method": "Single points in Gaussian bases in our DFT code, on PBE0-D3(BJ) structures, for the single steps that a search with the learned potential OrbMol-v2 found likeliest. Saddles have transition-state theory's rates, and bonds that break without one a ceiling, from rejoining at every collision. The rates are for 10 Pa of the vapour in 100 Pa of N2, and are forward ones alone, so less is lost where the products rejoin. Surfaces, chains and routes of several steps aren't counted, and can be far faster. Against 5 measured rates of silanes' and aluminium alkyls' eliminations at high pressure, the rates were off by a mean factor of 18.1 in ωB97M-V, 19.8 in PBE0-D3(BJ) and 86.0 in r²SCAN-D4. As free-energy barriers, in ωB97M-V, 8 differences between them of over 0.2 eV (0.68 on average) were 29% off, and 100% had the right sign. So ωB97M-V missed our pass mark (tenfold, with differences under 50% off and 85% right in sign). No transition metal's rate was checked, nor the slowing at low pressure. These rates aren't in the simulation.", "MoHCp(CO)3": {"fastest_at_400_°C": "MoHCp(CO)3 → MoHCp(CO)2 + CO", "log10 of a ceiling on the calculated channels' forward rate per second at 200, 300 and 400 °C": {"ωB97M-V": [-4.3, -0.5, 2.2], "PBE0-D3(BJ)": [-7.6, -3.2, -0.1], "r²SCAN-D4": [-8.1, -3.6, -0.4], "ωB97M(2)": [-6.0, -1.8, 1.1], "CCSD(T)": [-5.2, -1.2, 1.6]}}, "CH3OH": {"fastest_at_400_°C": "CH3OH → CH3 + OH", "log10 of a ceiling on the calculated channels' forward rate per second at 200, 300 and 400 °C": {"ωB97M-V": [-27.2, -20.1, -15.0], "PBE0-D3(BJ)": [-26.3, -19.3, -14.4], "r²SCAN-D4": [-24.5, -17.9, -13.2], "ωB97M(2)": [-27.5, -20.3, -15.2], "CCSD(T)": [-26.8, -19.7, -14.8]}}}}, "simulated_growth": {"about": "Simulated every 25 °C. Growth is the metal's atoms a nm² in the last cycle, and counts from 0.15. It's unlimited, as in chemical vapour deposition, if it's over 30 or if a dose of the precursor by itself still deposits over a quarter as much after 200 to 1,900 s of it, on the shared steps, which lack any traps or routes that this cycle's add. That deposit may then still be changing, by tenfold or more. What one reactant deposits otherwise is named at about that share, and etching is a net loss of the metal. Such rates assume an endless supply of gas. Self-limited growth needn't be saturated, since the cycle may clear the residues that stop a reactant by itself. A window is where growth is self-limited, the metal's share of the deposit is within 9 at.% of the film's, the precursor doesn't go on depositing with its residues, and no foreign solid is named. One is named only if it's favoured at the end of every dose (in unlimited growth, of the precursor's), among the elements and the incomplete set of compounds, nearly all binary, that were calculated. The face also has to hold over one atom a nm² of each of its foreign elements, even if only in whole ligands, so a solid may be favoured within a window too. Of several, the one that gains most for each of its atoms is named, though another may be more stable. Wherever growth passed those tests as self-limited, up to five cycles were also run with the precursor's dose 100 times as long, and likewise with that of any co-reactant with Al or Zn. The precursor's part of a deposit is its metal, and that co-reactant's is all the rest. Unless that part was then under 4.5 atoms a nm², or under 7.5 times the usual growth, whole runs followed with the dose 10 and 100 times as long, and one that swings gives its mean. A rise from one length to the next is steep if each usual dose's length adds over 0.15 atoms a nm², and over a quarter of the usual growth. Growth doesn't count as self-limited where that part passes 45 atoms a nm² (80 for the precursor on a metal, with a co-reactant of Si or B, or with one of Al or Zn where the precursor alone deposits under 0.15) with or after a steep rise, even if it then levels off. Where the hundredfold dose gave under 45, but over 13.5 and over 22.5 times the usual growth, a dose 1,000 times as long was run too, which counts only if its own rise is steep. All those runs start from the clean face, which a longer dose can poison sooner, so a rise can be missed. The amounts are given up to 400 °C, and not for the further runs. All four functionals put every checked deposition from a halide, a carbonyl or RuO4 too far uphill, by about half of its enthalpy's mean size, so a lack of growth, or etching, may be false even where they agree.", "doubt": "The precursor's carbon has no sink in the model's main runs, so any that stays shuts the face, and limits the growth by assumption. A lack of deposition by the precursor alone, or a window's upper end, is therefore no sign that it's stable. In the other limit, if its carbon can also become graphite with no barrier, which may be too easy, the precursor alone first goes on depositing at 250 °C in rev-vdW-DF2. Only bare C atoms and chains become graphite, so any other fragments can jam the face, and delay that by over 100 K.", "rev-vdW-DF2": {"outcomes": {"50 to 650 °C": "no growth of Mo, with solid C favoured"}, "°C": [100, 150, 200, 250, 300, 350, 400], "Mo in a cycle": [0, 0, 0, 0, 0, 0, 0], "Mo from the precursor alone, with no sink for its carbon": [0, 0, 0.027, 0, 0, 0, 0], "Mo from the precursor alone, if its residues can form solids, and its carbon graphite, with no barrier": [0, 0, 0.021, 0.62, 7.1, 100, 1000], "C left in broken ligands by its first dose": [0, 0.014, 0.25, 3.3, 14, 14, 13], "at_400_°C_where_the_cycles_give_no_growth": {"left_on_each_nm2": {"C2*": 6.5, "O*": 1.9, "C*": 0.99, "CCHCHCC*": 0.13}}}, "r²SCAN+rVV10": {"outcomes": {"50 to 650 °C": "no growth of Mo, with solid C favoured"}, "°C": [100, 150, 200, 250, 300, 350, 400], "Mo in a cycle": [0, 0, 0.012, 0, 0, 0, 0], "Mo from the precursor alone, with no sink for its carbon": [0, 0, 0.0055, 0.027, 0, 0, 0], "Mo from the precursor alone, if its residues can form solids, and its carbon graphite, with no barrier": [0, 0, 0.0053, 0.14, 2.5, 32, 400], "C left in broken ligands by its first dose": [0, 0, 0.047, 0.86, 11, 14, 13], "at_400_°C_where_the_cycles_give_no_growth": {"left_on_each_nm2": {"C2*": 6.9, "O*": 1.6, "C*": 0.41}}}, "optB88-vdW": {"outcomes": {"50 to 625 °C": "no growth of Mo, with solid C favoured", "650 °C": "self-limited growth, with solid C favoured"}, "°C": [100, 150, 200, 250, 300, 350, 400], "Mo in a cycle": [0, 0.0092, 0, 0, 0, 0, 0], "Mo from the precursor alone, with no sink for its carbon": [0, 0, 0.0061, 0, 0, 0, 0], "Mo from the precursor alone, if its residues can form solids, and its carbon graphite, with no barrier": [0, 0, 0.14, 3.4, 30, 79, 420], "C left in broken ligands by its first dose": [0, 0.023, 0.58, 13, 14, 14, 13], "at_400_°C_where_the_cycles_give_no_growth": {"left_on_each_nm2": {"C2*": 6.2, "O*": 2.2, "C*": 1.3, "CCHCHCC*": 0.21}}}, "RPBE": {"outcomes": {"50 °C": "no growth of Mo, with solid Mo2C favoured", "75 to 225 °C": "no growth of Mo, with solid C favoured", "250 °C": "no growth of Mo, with solid C favoured; the precursor by itself deposits more if its residues can form Mo2C", "275 to 300 °C": "no growth of Mo, with solid C favoured; the precursor by itself deposits more if its residues can form MoC", "325 to 650 °C": "no growth of Mo, with solid C favoured"}, "°C": [100, 150, 200, 250, 300, 350, 400], "Mo in a cycle": [0.0075, 0.011, 0, 0, 0, 0, 0], "Mo from the precursor alone, with no sink for its carbon": [0, 0.011, 0.01, 0, 0, 0, 0], "the same if its residues can form solids": [0, 0.018, 0.018, 0.36, 1.2, 0, 0.0056], "Mo from the precursor alone, if its residues can form solids, and its carbon graphite, with no barrier": [0, 0.35, 10, 170, 1000, 7200, 26000], "still_changing_in_the_last_cycle": "125 °C", "earlier_cycles_that_did_grow_where_the_last_doesn't,_if_ten_or_more": {"150 °C": 11, "175 °C": 12, "200 °C": 13}, "C left in broken ligands by its first dose": [0, 0.94, 12, 14, 14, 14, 14], "at_400_°C_where_the_cycles_give_no_growth": {"left_on_each_nm2": {"C2*": 6.9, "O*": 1.0, "C*": 0.56}, "most_limiting_step": "None was found within a few cycles, but making C* + O* → CO* ten times faster both ways helps later. Over the last 20 of 200 more cycles the mean growth is 5.1e-06 with that haste, and 1e-06 without. No other step was followed so long."}}, "rev-vdW-DF2, if every adsorbate crowds every other": {"50 to 650 °C": "no growth of Mo, with solid C favoured"}}, "one_simulated_cycle": {"about": "Cycle 100 of rev-vdW-DF2's simulation at 400 °C, on each nm². Only the largest amounts are given.", "doses": [{"dose": "MoHCp(CO)3", "gases_given_off_less_taken_up": {}, "left_after_its_purge": {"C2*": 6.5, "O*": 1.9, "C*": 0.99, "CCHCHCC*": 0.13}}, {"dose": "CH3OH", "gases_given_off_less_taken_up": {}, "left_after_its_purge": {"C2*": 6.5, "O*": 1.9, "C*": 0.99, "CCHCHCC*": 0.13}}]}, "simulated_window_up_to_400_°C": {"rev-vdW-DF2": "none", "r²SCAN+rVV10": "none", "optB88-vdW": "none", "RPBE": "none", "agreement": "No functional has one.", "rev-vdW-DF2, if every adsorbate crowds every other": "none"}}